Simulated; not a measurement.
{"formula": "TiSeS", "space_group": "P2/m", "property": "Bader charges", "method": {"name": "r²SCAN+rVV10, with Bader's analysis of the density", "program": "our DFT code", "known_error": "In our tests on over 100 crystals, our DFT code's and VASP's mean charges of an element differed by 0.01 e in the median, and by about 0.3 e at most, in perchlorates, where our DFT code's match a calculation with all the electrons."}, "notes": ["Sites are numbered by element in the order of the structure's list, and are given only where an element's atoms differ by 0.05 e or more.", "A Bader charge is not an oxidation state: in a salt it's usually smaller, and in an alloy it also counts how the atoms share the space.", "Our own script averages the atoms' charges, and gives any maximum of the density on a bond between two like atoms of a non-metal or metalloid to those atoms.", "Electrons between the atoms, as in an electride, count as an atom's unless the density has a maximum there."], "values": {"mean_charges_e": {"Ti": 1.78, "Se": -0.81, "S": -0.97}, "charges_of_unlike_sites_e": {"Ti1": 1.81, "Ti2": 1.75}, "mean_basin_volumes_Å3": {"Ti": 9.1, "Se": 27.9, "S": 25.2}}, "structure": {"cell": {"a": 6.017, "b": 3.469, "c": 5.955, "beta": 90.99}, "sites": [["Ti", "1a", 0, 0, 0], ["Ti", "1e", 0.5, 0.5, 0], ["Se", "2m", 0.329, 0, 0.7372], ["S", "2n", 0.1713, 0.5, 0.2295]], "relaxed_in": "r²SCAN+rVV10", "starting_structure": "a calculated one from the Open Quantum Materials Database"}, "ground_state": {"method": "r²SCAN+rVV10", "program": "our DFT code", "energy_above_hull_meV_per_atom": 6, "magnetic_order": "none"}, "notes_on_the_results": {"notes": ["The remaining notes are on the crystal's structure and ground state.", "The crystal lies 6 meV per atom above another structure of this formula, one from the Materials Project in space group P3m1."]}, "run_times": {"this_property": ["Our DFT code, r²SCAN+rVV10 single point with Bader charges (6 atoms, 672 k-points): 13 s on 16 vCPUs (Intel Xeon)."]}}